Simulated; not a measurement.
{"formula": "Mn14FeCo", "space_group": "P4/mmm", "property": "magnetic ground state among collinear orders", "method": {"name": "r²SCAN", "program": "dft", "known_error": "On metals of V to Ni other than oxides and halides in our tests, it told rightly whether a magnet has a net moment or is an antiferromagnet in 82 of 96, made strong magnets' net moments 14% too large on average, and gave moments to 13 of 22 that have no magnetic order. Its competing phases and elements may have used one too. Put on one zero, their energies agreed within 0.13 meV per atom in nine of ten, but about one magnetic run in fifty ended in another state."}, "notes": ["The moments are spins alone, and a site's is that within a sphere whose radius is about 0.4 of its atom's shortest bond.", "A label such as Mn2 counts that element's sites, in the structure's order.", "Moments that are too large can reverse the polarisation's sign, as they do in iron.", "r²SCAN puts the magnetic metals Cr, Fe and Co too low in energy beside many of their compounds, so one that has been made can seem unstable, most of all where that element is among its competing phases.", "In our tests r²SCAN made most magnetic metals' net moments too large, a few by over half. A weak moment can be several times too large, and even a large one may not be real.", "r²SCAN's large moments on Mn made several metals' volumes over 5% too large in our tests."], "caution": "Some of these results are doubtful; see the notes after them.", "values": {"magnetic_order": "ferrimagnetic", "kind_of_order_is_decided_in_this_method": true, "net_moment_μB_per_formula_unit": 9.83, "magnetisation_T": 0.52, "site_moments_μB": {"Mn2": -3.65, "Mn1": -3.68, "Mn4": -3.78, "Mn3": -3.69, "Mn5": 3.51, "Fe": 2.61, "Co": 1.5}, "spin_polarisation_at_fermi_level_percent": -19, "list_of_orders": [{"order": "the ground state's order (spins opposed in none of the Co–Mn5 pairs at 2.62 Å, all of the Mn3–Mn5 pairs at 2.62 Å, all of the Mn2–Mn5 pairs at 2.71 Å and all of the Mn1–Mn5 pairs at 2.71 Å)", "energy_meV_per_magnetic_atom": -230}, {"order": "spins opposed in none of the Co–Mn5 pairs at 2.62 Å, all of the Mn3–Mn5 pairs at 2.62 Å, none of the Mn2–Mn5 pairs at 2.71 Å and none of the Mn1–Mn5 pairs at 2.71 Å", "energy_meV_per_magnetic_atom": -217}, {"order": "spins opposed in none of the Co–Mn5 pairs at 2.62 Å, all of the Mn3–Mn5 pairs at 2.62 Å, none of the Mn2–Mn5 pairs at 2.71 Å and all of the Mn1–Mn5 pairs at 2.71 Å", "energy_meV_per_magnetic_atom": -211}, {"order": "spins opposed in all of the Co–Mn5 pairs at 2.62 Å, all of the Mn3–Mn5 pairs at 2.62 Å, none of the Mn2–Mn5 pairs at 2.71 Å and all of the Mn1–Mn5 pairs at 2.71 Å (0.9 μB on Co)", "energy_meV_per_magnetic_atom": -157}, {"order": "parallel spins (2.0 μB on Co)", "energy_meV_per_magnetic_atom": 0}, {"order": "Fe opposed to Mn and Co (2.0 μB on Co)", "energy_meV_per_magnetic_atom": 25}, {"order": "Co opposed to Mn and Fe (spins opposed in all of the Co–Mn5 pairs at 2.62 Å, none of the Mn3–Mn5 pairs at 2.62 Å, none of the Mn2–Mn5 pairs at 2.71 Å and none of the Mn1–Mn5 pairs at 2.71 Å)", "energy_meV_per_magnetic_atom": 40}]}, "structure": {"cell": {"a": 5.495, "c": 7.287}, "sites": [["Mn", "1a", 0, 0, 0], ["Mn", "1c", 0.5, 0.5, 0], ["Mn", "2e", 0, 0.5, 0.5], ["Mn", "2f", 0, 0.5, 0], ["Mn", "8r", 0.2505, 0.2505, 0.259], ["Fe", "1b", 0, 0, 0.5], ["Co", "1d", 0.5, 0.5, 0.5]], "relaxed_in": "r²SCAN", "starting_structure": "a calculated one from the Alexandria database"}, "ground_state": {"method": "r²SCAN", "program": "dft", "energy_above_hull_meV_per_atom": 59}, "notes_on_the_results": {"notes": ["By their coarse meshes of k-points, the list's energies can be several meV off.", "The polarisation is averaged over about 0.1 eV, and is negative since it favours the minority spin.", "The crystal's relaxation began in space group Cmmm with 16 atoms in the primitive cell, and ended within 0.03 Å of the higher symmetry of space group P4/mmm.", "Another structure of this formula, one from Alexandria in space group Cmmm, lies 17 meV per atom below the crystal.", "Spins are opposed in all of the Mn3–Mn5 pairs at 2.62 Å and in none of the Fe–Mn5 pairs at 2.62 Å.", "This is the lowest state found from 110 collinear starts. The list's distances and energies, per Mn or Fe or Co atom, are from rougher runs with fewer k-points, on one structure close to the final one. With the two compared states relaxed and with the full k-points, this state lies 77 meV per Mn or Fe or Co atom below the state that parallel spins led to. Some spins of a parallel start turned over by themselves, so there is no relaxed parallel state to compare with. The list leaves out further states, from −187 up.", "By our own fit to the orders' energies, the couplings compete. So a non-collinear order, which this search leaves out, may be lower."]}}